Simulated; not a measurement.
{"formula": "RaYbCuS3", "space_group": "Cmcm", "property": "Bader charges", "method": {"name": "r²SCAN, with Bader's analysis of the density", "program": "our DFT code", "known_error": "In our tests on over 100 crystals, our DFT code's and VASP's mean charges of an element differed by 0.01 e in the median, and by about 0.3 e at most, in perchlorates, where our DFT code's match a calculation with all the electrons."}, "notes": ["Sites are numbered by element in the order of the structure's list, and are given only where an element's atoms differ by 0.05 e or more.", "A Bader charge is not an oxidation state: in a salt it's usually smaller, and in an alloy it also counts how the atoms share the space.", "Our own script averages the atoms' charges, and gives any maximum of the density on a bond between two like atoms of a non-metal or metalloid to those atoms.", "The values leave out spin–orbit coupling.", "The remaining notes are on the crystal's structure and ground state.", "Nearly all the compounds of Ra from which the hull is built are copies of like elements' compounds, so a missing competing phase is likelier than usual.", "r²SCAN binds trivalent Yb too weakly, by about 0.6 eV for each Yb atom beyond its usual error, and divalent YbCl₂ by 0.4, in our tests against measurement. It also puts Yb's filled 4f levels too high, which narrows the gap of a compound of divalent Yb or closes it.", "r²SCAN can give a metal moments that are too large, or that the real one lacks, and can choose the wrong order."], "caution": "Some of these results are doubtful; see the notes after them.", "structure": {"cell": {"a": 4.035, "b": 13.767, "c": 10.239}, "sites": [["Ra", "4c", 0, 0.2573, 0.25], ["Yb", "4a", 0, 0, 0], ["Cu", "4c", 0, 0.534, 0.25], ["S", "4c", 0, 0.9431, 0.25], ["S", "8f", 0, 0.3719, 0.5615]], "relaxed_in": "r²SCAN", "starting_structure": "a guess, made by putting other elements into another crystal's structure, with its cell estimated from like compounds, by learned potentials and a fit to DFT's volumes"}, "values": {"mean_charges_e": null}, "ground_state": {"method": "r²SCAN", "program": "our DFT code", "energy_above_hull_meV_per_atom": 0, "magnetic_order": "antiferromagnetic", "kind_of_order_is_decided_in_this_method": false}, "notes_on_the_results": {"notes": ["A run for this analysis departs from the ground state's: a moment differs by 1.30 μB. So one of the two isn't converged, or they are in different states. For that reason its figures, which follow, don't count as the crystal's values.", "Bader charges, in e, as each element's mean: Ra +1.53, Yb +1.81, Cu +0.47 and S −1.27.", "Where an element's atoms differ, their charges by site are: S1 −1.23 and S2 −1.29.", "The atoms' regions have mean volumes, in Å³, of: Ra 29.5, Yb 14.4, Cu 13.1 and S 28.4.", "The remaining notes are on the crystal's structure and ground state.", "The magnetic order is undecided, since the lowest states are too close to rank with confidence.", "With an open 4f shell on Yb, the crystal may really have a gap: in our tests r²SCAN left none in NaYbS₂, to which HSE06 gave 2.2 eV."]}, "run_times": {"this_property": ["Our DFT code, r²SCAN single point with Bader charges, with its SCF unconverged (24 atoms, 168 k-points, spin-polarised): 9.2 min on 16 vCPUs (Intel Xeon).", "Our DFT code, r²SCAN single point with Bader charges (24 atoms, 168 k-points, spin-polarised): 22 min on 32 vCPUs (Intel Xeon).", "Together these used 14 vCPU-hours."]}}